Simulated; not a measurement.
{"material": "amorphous SiO₂/largely crystalline HfO₂ with an oxide layer of 75% Gd and 25% In", "family": "dipole layers between amorphous silica and largely crystalline hafnia", "design": {"dopant": "Gd", "codopant": "In", "share": 25}, "added_cations_1e14_per_cm2": {"Gd": 5.44, "In": 1.81}, "method": "Learned potentials made this structure. NEP89 quenched the two films, and PET-MAD relaxed them, and then, with every mass set to 25 u, melted the middle of the stack at 5000 K, held it at 3200 K for 4.5 ps, cooled it to 1400 K in 9 ps and then to 100 K, and relaxed it. r²SCAN in VASP at 420 eV (PAW, Γ point, dipole correction) then relaxed it for up to 12 steps, towards 0.12 eV/Å. Atoms tagged 0 stayed where the potentials put them, and those tagged 2 moved as one body. A threshold shift is the vacuum step of a blank, which is the same stack with a layer of HfO₂, less this stack's. The learned potential is poor for open 4f shells, so it melted Y in place of Gd, and only the DFT relaxation tells the two apart. There Gd is trivalent, with its 4f electrons held in the core, so their levels are left out of the gap. Our DFT code has no PAW file of Eu, Gd or Yb with 4f in the core, so VASP calculated these cells. The undoped ones are our DFT code's.", "check_against_measurements": "This method missed its check: for six elements, differences between mean shifts were 0.32 V off, where 0.25 was allowed and predicting no change gives 0.44. That supports a large change's direction, and not its size. The other quantities are unchecked. Measured with Gd alone, in other stacks: about −0.35 V from a cap of unknown dose, though +0.11 V without the gate's silicon overlayer (Caraveo-Frescas et al., Applied Physics Letters, 2012). No measured shift was compared for In.", "limits": "There is no silicon channel, gate metal or fixed charge, and the layer was put at the interface by hand. The potentials have no explicit long-range electrostatics. PET-MAD's energies favour large dipoles more than r²SCAN's do, so it probably exaggerates differences between layers. The slab's free faces can set its gap. The melt's height is fixed by an assumed volume for each oxide, which the added thickness mostly repeats.", "note": "This is one small glass. Its step scatters from glass to glass by 0.6 to 1.2 V, depending on the layer, so only the mean of many is a prediction. A state's shares are of its weight inside VASP's PAW spheres, and another division would give other shares.", "zero_of_the_shifts": "The blank only adds HfO₂ to HfO₂, which should shift nothing, yet its vacuum step lies 0.26 ± 0.05 V from that of the stack with no layer, for an unknown cause. So the zero of these shifts is unsure by about that much, and those from the blank were mostly more negative than the measured ones.", "threshold_shift_of_all_cells_V": {"mean": -0.324, "standard_error": 0.075, "cells": 127, "mean_from_the_stack_with_no_layer": -0.064}, "r2SCAN": {"vacuum_step_hafnia_less_silica_eV": -0.596, "slab_gap_eV": 3.782, "highest_filled_state_shares": {"O": 0.95, "Si": 0.0, "Hf": 0.05, "Gd": 0.0, "In": 0.0}, "lowest_empty_state_shares": {"O": 0.38, "Si": 0.02, "Hf": 0.13, "Gd": 0.1, "In": 0.37}, "threshold_shift_V": -0.756, "largest_force_left_eV_per_angstrom": 0.321, "dopants": {"Gd": {"effective_coordination_number": 5.72, "oxygen_bond_angstrom": 2.31, "share_of_its_oxygens_on_Si": 0.52, "share_of_its_oxygens_on_Hf": 0.48}, "In": {"effective_coordination_number": 5.0, "oxygen_bond_angstrom": 2.16, "share_of_its_oxygens_on_Si": 0.5, "share_of_its_oxygens_on_Hf": 0.6}}, "Si_O_Si_bridges": 40, "oxygens_on_one_Si": 15, "O_O_bonds": 0}, "structure_from_the_learned_potentials": {"cell_angstrom": [10.5, 10.5, 29.0], "elements": "O O O O Si O O Si O Si O Si O O O O O Si Si O O Si Si Si O Si O O O Si O O O Si Si O O O Si O Si O O Si O Si O O Si O O O O O Si O O O O O O Si O Si Si O O O Si O O Si O O Hf O O O O O Hf O Hf Hf O O O Hf Hf O Hf Hf O O Hf Hf O O O O O O O O O Hf O O Hf Hf O O O O O O O Hf O O O Hf Hf Hf O Hf Hf O O O Hf O O O Hf O O O Hf O Hf O Hf O O Gd Gd O O O O O O Gd Gd O O In In Gd O Gd O O", "tags": "11101010110011101010101001111111010100000111000000000001100111001111000111221212221211212222211111112212122121221211212111211122221221122111212211111111111111111111", "positions_angstrom": [[2.637, 5.467, 11.487], [7.514, 8.081, 9.7], [9.922, 2.657, 11.966], [5.884, 2.443, 5.445], [9.943, 1.662, 10.707], [0.564, 1.267, 5.36], [0.625, 9.234, 15.913], [8.22, 1.629, 8.245], [8.974, 6.09, 9.257], [3.813, 5.244, 10.454], [4.979, 0.571, 7.211], [3.121, 4.092, 7.628], [4.616, 1.322, 11.941], [10.262, 0.105, 11.1], [0.863, 8.644, 12.685], [8.508, 2.124, 5.206], [8.851, 8.6, 11.864], [9.2, 8.319, 5.823], [1.466, 7.787, 8.884], [8.0, 7.351, 5.217], [5.804, 1.016, 9.773], [5.835, 0.018, 8.464], [7.337, 8.391, 11.305], [1.862, 1.843, 8.723], [3.276, 1.653, 5.577], [4.327, 7.754, 9.044], [8.595, 1.845, 9.797], [3.282, 4.932, 8.959], [1.039, 6.222, 8.999], [2.669, 5.448, 15.133], [10.337, 5.672, 11.517], [0.221, 8.128, 10.095], [7.012, 6.582, 7.494], [10.331, 6.297, 10.094], [3.934, 6.487, 6.115], [2.844, 8.276, 9.534], [9.583, 1.3, 7.442], [5.411, 6.386, 5.421], [4.66, 1.943, 6.395], [0.157, 7.94, 5.173], [6.974, 6.236, 5.892], [8.75, 8.717, 17.892], [3.203, 1.758, 9.628], [0.429, 1.488, 14.978], [1.915, 0.639, 7.631], [9.534, 1.0, 5.839], [1.792, 3.168, 7.76], [2.84, 7.321, 5.256], [8.152, 7.243, 8.454], [7.395, 0.229, 8.057], [2.162, 9.77, 5.37], [4.149, 7.168, 7.557], [7.429, 4.682, 5.574], [3.195, 5.057, 6.34], [1.643, 8.293, 5.753], [6.445, 9.733, 11.504], [4.753, 6.601, 10.127], [9.048, 9.944, 5.572], [7.467, 2.858, 7.487], [6.766, 7.355, 12.404], [4.563, 3.798, 10.852], [6.121, 0.815, 11.362], [4.41, 3.12, 7.484], [1.981, 0.748, 5.986], [3.719, 2.402, 11.012], [0.653, 2.037, 9.725], [5.269, 9.065, 8.886], [2.496, 2.564, 12.052], [7.337, 3.072, 5.879], [9.196, 7.953, 7.426], [1.437, 8.235, 7.35], [10.355, 9.066, 11.55], [3.734, 5.097, 16.315], [0.408, 8.624, 20.129], [2.235, 0.508, 23.399], [0.483, 6.907, 23.823], [6.328, 3.236, 17.976], [2.239, 9.755, 21.814], [7.426, 0.34, 19.91], [5.736, 9.762, 21.811], [9.234, 0.509, 23.397], [5.736, 7.235, 22.012], [9.151, 9.591, 19.692], [5.735, 0.512, 23.395], [5.839, 5.785, 18.06], [4.026, 10.05, 15.945], [5.735, 1.985, 22.005], [7.712, 1.813, 18.561], [7.486, 8.349, 22.295], [7.486, 4.467, 23.768], [5.735, 5.762, 23.4], [0.487, 3.094, 22.297], [3.987, 4.466, 23.771], [8.978, 5.853, 17.795], [7.46, 7.086, 18.41], [2.184, 10.254, 16.694], [9.306, 3.253, 18.134], [3.992, 8.647, 20.164], [4.038, 3.683, 20.05], [9.633, 0.658, 14.423], [0.485, 4.464, 23.768], [9.236, 7.23, 22.002], [0.532, 3.247, 20.191], [7.488, 6.909, 23.822], [5.894, 8.461, 17.951], [7.486, 3.099, 22.294], [2.235, 7.228, 22.009], [7.589, 5.75, 19.941], [3.984, 8.347, 22.299], [9.39, 4.773, 19.635], [7.486, 9.717, 23.77], [0.484, 9.714, 23.765], [7.539, 3.209, 20.182], [2.236, 1.978, 22.007], [9.664, 0.839, 18.99], [2.516, 8.499, 17.713], [3.983, 6.907, 23.827], [5.922, 4.407, 19.608], [9.237, 1.981, 22.007], [1.96, 0.985, 14.716], [3.168, 6.244, 18.971], [2.201, 4.598, 19.572], [3.985, 3.098, 22.296], [2.217, 7.897, 19.542], [7.42, 8.363, 20.114], [0.699, 2.049, 18.49], [2.235, 5.758, 23.4], [5.735, 4.513, 21.813], [3.985, 1.658, 23.823], [3.987, 9.716, 23.772], [5.824, 0.381, 16.262], [7.484, 1.659, 23.82], [9.233, 9.758, 21.812], [7.993, 4.014, 15.169], [5.751, 9.672, 19.584], [9.236, 4.507, 21.811], [0.485, 1.656, 23.826], [0.605, 5.888, 19.76], [7.191, 7.685, 14.344], [1.5, 3.81, 17.848], [9.235, 5.76, 23.394], [5.572, 0.654, 18.234], [0.486, 8.344, 22.294], [2.238, 4.506, 21.816], [6.142, 6.564, 15.522], [3.628, 2.118, 13.974], [9.839, 4.476, 16.295], [9.093, 7.703, 14.859], [2.929, 4.216, 14.088], [0.13, 3.028, 14.54], [7.829, 0.878, 16.738], [7.131, 1.674, 12.221], [0.41, 1.326, 16.59], [4.283, 7.201, 16.96], [1.166, 4.244, 12.562], [5.403, 2.115, 15.286], [2.902, 7.071, 14.954], [9.041, 9.716, 16.015], [0.794, 7.712, 14.528], [5.982, 4.335, 16.149], [6.882, 9.499, 15.083], [8.47, 2.429, 13.67], [0.963, 5.569, 15.062], [2.169, 0.728, 18.403]]}, "structure_after_r2SCAN": {"cell_angstrom": [10.5, 10.5, 29.0], "elements": "O O O O Si O O Si O Si O Si O O O O O Si Si O O Si Si Si O Si O O O Si O O O Si Si O O O Si O Si O O Si O Si O O Si O O O O O Si O O O O O O Si O Si Si O O O Si O O Si O O Hf O O O O O Hf O Hf Hf O O O Hf Hf O Hf Hf O O Hf Hf O O O O O O O O O Hf O O Hf Hf O O O O O O O Hf O O O Hf Hf Hf O Hf Hf O O O Hf O O O Hf O O O Hf O Hf O Hf O O Gd Gd O O O O O O Gd Gd O O In In Gd O Gd O O", "tags": "11101010110011101010101001111111010100000111000000000001100111001111000111221212221211212222211111112212122121221211212111211122221221122111212211111111111111111111", "positions_angstrom": [[2.736, 5.509, 11.48], [7.567, 8.134, 9.68], [9.913, 2.706, 11.976], [5.884, 2.443, 5.445], [9.939, 1.737, 10.709], [0.564, 1.267, 5.36], [0.978, 9.31, 15.67], [8.22, 1.629, 8.245], [8.97, 6.1, 9.275], [3.887, 5.246, 10.435], [4.979, 0.571, 7.211], [3.121, 4.092, 7.628], [4.67, 1.306, 11.872], [10.227, 0.151, 10.992], [1.018, 8.774, 12.496], [8.508, 2.124, 5.206], [8.903, 8.65, 11.894], [9.2, 8.319, 5.823], [1.475, 7.781, 8.88], [8.0, 7.351, 5.217], [5.821, 1.036, 9.738], [5.835, 0.018, 8.464], [7.386, 8.412, 11.282], [1.862, 1.843, 8.723], [3.276, 1.653, 5.577], [4.346, 7.749, 9.041], [8.602, 1.9, 9.776], [3.299, 4.934, 8.957], [1.046, 6.216, 8.992], [3.072, 5.566, 14.884], [10.395, 5.774, 11.554], [0.209, 8.16, 10.026], [7.012, 6.582, 7.494], [10.343, 6.301, 10.091], [3.934, 6.487, 6.115], [2.858, 8.247, 9.537], [9.583, 1.3, 7.442], [5.411, 6.386, 5.421], [4.66, 1.943, 6.395], [0.157, 7.94, 5.173], [6.974, 6.236, 5.892], [9.112, 9.02, 17.674], [3.219, 1.758, 9.603], [0.571, 1.647, 14.797], [1.915, 0.639, 7.631], [9.534, 1.0, 5.839], [1.792, 3.168, 7.76], [2.84, 7.321, 5.256], [8.152, 7.243, 8.454], [7.395, 0.229, 8.057], [2.162, 9.77, 5.37], [4.149, 7.168, 7.557], [7.429, 4.682, 5.574], [3.195, 5.057, 6.34], [1.643, 8.293, 5.753], [6.469, 9.733, 11.469], [4.83, 6.593, 10.086], [9.048, 9.944, 5.572], [7.467, 2.858, 7.487], [6.872, 7.342, 12.363], [4.633, 3.787, 10.792], [6.172, 0.82, 11.312], [4.41, 3.12, 7.484], [1.981, 0.748, 5.986], [3.757, 2.408, 10.978], [0.67, 2.098, 9.733], [5.281, 9.062, 8.876], [2.578, 2.594, 12.038], [7.337, 3.072, 5.879], [9.196, 7.953, 7.426], [1.437, 8.235, 7.35], [10.393, 9.138, 11.461], [4.063, 5.302, 16.148], [0.787, 8.974, 19.823], [2.621, 0.85, 23.096], [0.869, 7.249, 23.52], [6.703, 3.547, 17.75], [2.625, 10.097, 21.512], [7.786, 0.672, 19.55], [6.122, 10.104, 21.508], [9.62, 0.852, 23.094], [6.122, 7.577, 21.709], [9.526, 9.955, 19.428], [6.121, 0.854, 23.092], [6.156, 6.121, 17.901], [4.291, 10.717, 15.504], [6.121, 2.327, 21.702], [8.144, 2.175, 18.262], [7.872, 8.691, 21.992], [7.872, 4.809, 23.465], [6.121, 6.104, 23.097], [0.873, 3.437, 21.994], [4.373, 4.808, 23.469], [9.299, 6.22, 17.613], [7.78, 7.405, 18.2], [2.461, 10.551, 16.396], [9.686, 3.608, 17.773], [4.393, 8.971, 19.876], [4.407, 4.036, 19.773], [9.868, 0.73, 14.18], [0.871, 4.807, 23.465], [9.622, 7.572, 21.699], [0.907, 3.55, 19.881], [7.874, 7.251, 23.519], [6.27, 8.85, 17.623], [7.872, 3.441, 21.991], [2.621, 7.57, 21.706], [7.941, 6.073, 19.714], [4.37, 8.689, 21.996], [9.745, 5.09, 19.36], [7.872, 10.059, 23.467], [0.87, 10.056, 23.463], [7.962, 3.534, 19.891], [2.622, 2.32, 21.704], [10.039, 1.217, 18.798], [2.96, 8.89, 17.452], [4.369, 7.25, 23.524], [6.302, 4.721, 19.362], [9.623, 2.323, 21.704], [2.09, 1.179, 14.503], [3.468, 6.602, 18.703], [2.55, 4.917, 19.293], [4.371, 3.44, 21.994], [2.603, 8.281, 19.28], [7.778, 8.715, 19.841], [1.043, 2.412, 18.137], [2.621, 6.1, 23.097], [6.121, 4.855, 21.51], [4.371, 2.0, 23.52], [4.373, 10.058, 23.469], [6.244, 0.49, 16.068], [7.87, 2.001, 23.518], [9.619, 10.1, 21.509], [8.165, 4.392, 14.852], [6.117, 10.02, 19.305], [9.622, 4.849, 21.508], [0.871, 1.998, 23.523], [0.938, 6.166, 19.495], [7.644, 7.7, 14.192], [1.924, 4.11, 17.565], [9.621, 6.103, 23.091], [5.849, 0.952, 17.939], [0.872, 8.686, 21.991], [2.624, 4.849, 21.513], [6.48, 6.779, 15.389], [3.969, 2.094, 13.944], [9.975, 5.012, 15.889], [9.516, 7.402, 14.762], [3.389, 4.266, 13.958], [0.197, 3.188, 14.51], [8.166, 1.226, 16.429], [7.202, 1.672, 12.135], [0.578, 1.33, 16.4], [4.612, 7.416, 16.766], [1.242, 4.276, 12.582], [6.03, 2.235, 14.968], [3.261, 7.211, 14.722], [9.43, 9.89, 15.819], [1.165, 7.8, 14.283], [6.206, 4.518, 15.889], [7.381, 9.537, 14.944], [8.383, 2.445, 13.761], [1.378, 5.637, 14.69], [2.54, 1.132, 18.02]]}, "run_times": ["melt and quench of 2 cells with the learned potential PET-MAD, 64 runs (164 atoms): 2,525 to 8,018 s each on 4 vCPUs (AMD EPYC, Intel Xeon).", "r²SCAN relaxation in VASP, 128 runs (164 atoms): 1,011 to 12,956 s each on 16 vCPUs (AMD EPYC, Intel Xeon).", "HSE06 single point in VASP, 4 runs (164 atoms): 1,352 to 2,880 s each on 16 vCPUs (AMD EPYC)."]}